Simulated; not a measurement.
{"formula": "Cs2HgCdCl6", "space_group": "Fm-3m", "property": "effective masses", "method": {"name": "r²SCAN+rVV10 without spin–orbit coupling or phonons, as the bare bands' conductivity masses, averaged over each edge's carriers at 300 K", "program": "The DFT code and BoltzTraP2 26.3.1", "known_error": "In our tests against HSE06 with spin–orbit coupling, r²SCAN's mean masses were 8% off for the electrons of 12 semiconductors and 13% off for the holes of nine, which were mostly too light."}, "notes": ["The distance to the next band is the least at one k-point, among the states within 0.1 eV of the edge.", "Spin–orbit coupling on its heavy atoms can change the masses markedly.", "Spin–orbit coupling splits a degenerate valence top, and in our tests on nine cubic crystals made the holes' density-of-states mass 1.8 times lighter."], "caution": "The crystal's structure or ground state is in some doubt; see the notes after the results.", "structure": {"cell": {"a": 10.502}, "sites": [["Cs", "8c", 0.25, 0.25, 0.25], ["Hg", "4a", 0, 0, 0], ["Cd", "4b", 0.5, 0.5, 0.5], ["Cl", "24e", 0.2521, 0, 0]], "relaxed_in": "r²SCAN+rVV10", "starting_structure": "a calculated one from the Alexandria database"}, "values": {"electron_mass_mₑ": 0.23, "electron_density_of_states_mass_mₑ": 0.23, "effective_density_of_conduction_states_at_300_K_per_cm3": 2.7e+18, "conduction_bottom_at": "Γ", "distance_to_the_next_conduction_band_eV": 4.9, "hole_mass_mₑ": 0.67, "hole_density_of_states_mass_mₑ": 4.2, "effective_density_of_valence_states_at_300_K_per_cm3": 2.2e+20, "valence_top_at": "Γ", "distance_to_the_next_valence_band_eV": 0.0}, "ground_state": {"method": "r²SCAN+rVV10", "program": "dft", "energy_above_hull_meV_per_atom": 7, "magnetic_order": "none"}, "notes_on_the_results": {"notes": ["Two bands meet at the valence top, to within 5 meV.", "The remaining notes are on the crystal's structure and ground state.", "The crystal's relaxation began in space group I4/mmm with 10 atoms in the primitive cell, and ended within 0.03 Å of the higher symmetry of space group Fm-3m.", "At its size, the gap in r²SCAN+rVV10 is typically 20 to 40% too narrow, by our tests, and can be under half the real one."]}, "run_times": {"this_property": ["r²SCAN+rVV10 single point with band energies (10 atoms, 3×3×3 k-mesh, bands at 27 k-points): 7 s on 4 vCPUs (AMD EPYC).", "r²SCAN+rVV10 single point with band energies, 5 runs (10 atoms, 3×3×3 k-mesh): from 6 s (bands at 248 k-points) to 24 s (bands at 247 k-points) on 16 vCPUs, summing to 53 s.", "BoltzTraP2, band interpolation and Boltzmann transport (10 atoms, 3 bands, 644 irreducible k-points): 12 s on 4 vCPUs (AMD EPYC).", "Together these used 15 vCPU-minutes."]}}